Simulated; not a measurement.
{"formula": "ScRh2Ga", "space_group": "P4/mmm", "property": "orbital make-up of the electronic states", "method": {"name": "r²SCAN, with Löwdin's projections of the states", "program": "our DFT code", "known_error": "In our tests on 61 crystals, our DFT code and VASP agreed within 0.05 eV on a centre and 1 point on a share nine times in ten, but another choice of orbitals often changes a share by 10 to 60% of itself, and typically moves a centre by 0.1 eV, or by 0.3 for an early metal's d and 0.7 for a metal's p."}, "notes": ["Our DFT code projects the states on free atoms' orbitals, made orthogonal by Löwdin's method, and our own script averages over energy, so counts and shares are approximate.", "A shell's centre is the mean energy of the middle 80% of its filled states, over all its element's atoms, and its marks are the means around their 10% and 90% points. Its count includes its share of the bonds, so a formally empty shell has one too.", "Energies are from the Fermi level, and states are counted down to −12 eV, or −17 for Sc 3d, Ga 4s and Ga 4p. A shell may have gaps between its marks, so its centre is a mean and needn't be a level. Weight in a distant band can pull a mark far out, and the centre too.", "Densities of states are of both spins, and are converged to about 5%, except beside narrow peaks and in dips. Those at the Fermi level are averaged over about 0.1 eV, so beside a steep edge they take in its tail.", "The rest of the states lies in shells that aren't named, such as most elements' outer s, or in no orbital, as between the atoms. Most metals' empty p shells aren't projected on, so their neighbours' counts and shares take in part of that weight.", "The d shell of Sc is wide enough to take in part of the neighbours' states, so its weight in the filled states and at the Fermi level can be too high."], "values": {"filled_shells": {"Sc 3d": {"electrons_per_atom": 1.8, "centre_eV": -3.08, "lower_mark_eV": -5.4, "upper_mark_eV": -1.0}, "Rh 4d": {"electrons_per_atom": 8.4, "centre_eV": -2.85, "lower_mark_eV": -4.5, "upper_mark_eV": -1.4}, "Ga 4s": {"electrons_per_atom": 1.1, "centre_eV": -7.61, "lower_mark_eV": -8.8, "upper_mark_eV": -4.4}, "Ga 4p": {"electrons_per_atom": 2.3, "centre_eV": -3.59, "lower_mark_eV": -5.8, "upper_mark_eV": -1.0}}, "states_at_the_fermi_level_per_eV_per_atom": 0.14, "mean_states_per_eV_per_atom_in_ranges_from_the_fermi_level": {"−1.5 to 0 eV": 0.48, "−0.3 to 0 eV": 0.16, "0 to 0.3 eV": 0.14, "0 to 1.5 eV": 0.44}, "shares_at_the_fermi_level_percent": {"Rh 4d": 43, "Ga 4p": 24, "Sc 3d": 14, "Ga 4s": 7, "the rest": 11}, "states_at_the_fermi_level_per_eV_per_atom_of_its_element": {"Sc 3d": 0.078, "Rh 4d": 0.12, "Ga 4s": 0.041, "Ga 4p": 0.13}}, "structure": {"cell": {"a": 4.234, "c": 3.298}, "sites": [["Sc", "1a", 0, 0, 0], ["Rh", "2e", 0, 0.5, 0.5], ["Ga", "1c", 0.5, 0.5, 0]], "relaxed_in": "r²SCAN", "starting_structure": "a calculated one from the Open Quantum Materials Database"}, "ground_state": {"method": "r²SCAN", "program": "our DFT code", "energy_above_hull_meV_per_atom": 24, "magnetic_order": "none"}, "notes_on_the_results": {"notes": ["Within 1.5 eV of the Fermi level the density of states, per eV and atom and averaged over about 0.1 eV, is highest (1.24) at the lower end of that range. Within 1.5 eV of the Fermi level it is lowest (0.13) at +0.05 eV.", "The remaining notes are on the crystal's structure and ground state.", "The crystal lies 24 meV per atom above another structure of this formula, one from the Materials Project in space group Fm-3m."]}, "run_times": {"this_property": ["Our DFT code, r²SCAN single point with density of states (4 atoms, 891 k-points, 5,120-point k-mesh for the density of states): 17 s on 4 vCPUs (AMD EPYC)."]}}